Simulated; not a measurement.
{"formula": "BaWO4", "space_group": "I4_1/a", "property": "the electronic and static permittivities, Born charges and optical vibrations at Γ", "method": {"name": "the dielectric response, starting from the crystal as relaxed in revPBE+D3", "program": "our DFT code", "run_in": "revPBE+D3", "as_run": ["Our DFT code calculated the response to a field and the vibrations at Γ by perturbation theory in revPBE+D3, for the relaxed crystal."], "by_quantity": ["birefringence: revPBE+D3, of the electrons alone, at long wavelengths; in size", "refractive index: revPBE+D3, of the electrons alone, at long wavelengths"], "in_general": "Perturbation theory gives the electronic permittivity and, except in most magnets, the Born charges. Where it can't take the ground state's functional, another stands in. Harmonic vibrations give the ions' part. Against measurements, r²SCAN's electronic permittivity was typically 5% off (HSE06's 2%), at worst 31% high or 66% low, and the top frequency 3%. Across 120 crystals, r²SCAN's static permittivity was typically 4% off below 20, and 21% above. Our DFT code gives the electrons' response and force constants. A repeat uses VASP. Our own scripts take slopes where runs give only forces or Berry phases, impose symmetry and sum rules, find the modes, and apply Gonze and Lee's formulas."}, "notes": ["Our DFT code calculated the response to a field and the vibrations at Γ by perturbation theory in revPBE+D3, for the relaxed crystal."], "structure": {"origin_choice": 2, "cell": {"a": 5.662, "c": 12.792}, "sites": [["Ba", "4a", 0, 0.25, 0.125], ["W", "4b", 0, 0.25, 0.625], ["O", "16f", 0.1237, 0.0176, 0.7033]], "relaxed_in": "revPBE+D3", "starting_structure": "a calculated one from the Materials Project"}, "values": {"electronic_permittivity": 3.38, "static_permittivity": 9.5, "refractive_index": 1.839, "birefringence": 0.001, "lowest_optical_vibration_at_Γ_in_cm⁻¹": 64, "highest_vibration_at_Γ_without_the_longitudinal_shift_in_cm⁻¹": 909, "highest_vibration_at_Γ_with_the_longitudinal_shift_in_cm⁻¹": 909}, "notes_on_the_results": {"notes": ["Electronic permittivity ε∞, with the ions held: 3.38 in the plane of a and b and 3.38 along c, with a mean of 3.38. Well below the gap and above the vibrations, the mean gives a refractive index of 1.839, and the birefringence is 0.001, with the lower index for a field along c.", "Born charges in e, as means over directions: Ba +3.06, W +3.86, O −1.73 (principal values −3.19, −1.13 and −0.86).", "Static permittivity, with the ions free and the cell held: 10.1 in the plane of a and b and 8.39 along c, with a mean of 9.52. Of the 6.13 that the ions add to the mean, 3.07 comes from the vibration at 98 cm⁻¹ (kinetic energy 44% Ba, 43% O and 13% W), 1.10 from that at 107 cm⁻¹ (64% Ba and 31% W) and 0.53 from that at 127 cm⁻¹ (65% O, 20% Ba and 14% W). The polar vibrations' mean frequency, weighted by what each adds and taken over inverse squares, is 115 cm⁻¹.", "Optical vibrations at Γ, without the longitudinal shift, run from 64 to 909 cm⁻¹, and number 33. The lowest one's kinetic energy is 73% W, 15% O and 12% Ba, and the highest one's 100% O. With the field that a long polar wave brings, the polar vibrations reach 874 cm⁻¹ at most, so the highest frequency is still the 909 of one that isn't polar."]}, "run_times": {"this_calculation": ["Our DFT code, revPBE+D3 DFPT Γ-point phonons, permittivity and Born charges with their ground state (12 atoms, 4×4×4 k-mesh): 48 s on 16 vCPUs (AMD EPYC)."]}}